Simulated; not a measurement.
{"formula": "Sr2NiTeO6", "space_group": "C2/m", "property": "dielectric response", "method": {"name": "r²SCAN+U (U = 2.4 eV on Ni) finite displacements for the vibrations and the Born charges, by forces and Berry phases, and HSE06 perturbation theory for the electronic permittivity, at 0 K, in its magnetic order and averaged over that order's domains", "program": "dft", "known_error": "In our tests of this method on magnetic insulators in which HSE06 gave a value, most of them with a U, the electronic permittivity was typically 5% from the measured one (12 crystals, whose mean errors reached 10%), and the static one typically 7% (15, many measured at room temperature, whose mean errors reached 21%)."}, "notes": ["Perturbation theory here doesn't take r²SCAN with spin, so the electronic permittivity is HSE06's, on the same structure.", "The indices and the reflectance, at normal incidence, hold well below the gap and above the vibrations, and the polarisability is by Clausius and Mossotti's relation. A single permittivity is a mean over directions, and the single index and the reflectance follow from the mean electronic permittivity. The principal indices are listed lowest first, and the birefringence is their spread.", "Tensors have x along a and y in the plane of a and b, and a Born tensor is that of the atom at its site's listed position, with a row for each direction of the field. An element's sites are numbered in the structure's order.", "The listed frequencies are harmonic, at Γ and transverse, with each degenerate set given once. Stability away from Γ wasn't calculated.", "The values leave out spin–orbit coupling.", "The remaining notes are on the crystal's structure and ground state.", "In our tests on oxides of divalent Mn or Ni, the gap in r²SCAN with a U was mostly too narrow, by up to 1.8 eV.", "r²SCAN+U can choose the wrong magnetic order, or give one to a crystal that really has none."], "structure": {"cell": {"a": 9.681, "b": 5.584, "c": 5.649, "beta": 125.54}, "sites": [["Sr", "4i", 0.2503, 0, 0.7475], ["Ni", "2a", 0, 0, 0], ["Te", "2d", 0, 0.5, 0.5], ["O", "4i", 0.2595, 0, 0.2026], ["O", "8j", 0.0302, 0.2581, 0.2915]], "relaxed_in": "r²SCAN+U (U = 2.4 eV on Ni)", "starting_structure": "a calculated one from the Materials Project"}, "values": {"static_permittivity": 14.0, "electronic_permittivity": 3.79, "ionic_permittivity": 10.2, "refractive_index": 1.95, "principal_refractive_indices": [1.941, 1.943, 1.955], "birefringence": 0.013, "reflectance_below_the_gap": 0.103, "electronic_polarisability_Å3_per_formula_unit": 14.3, "static_permittivity_tensor": [[13.6, 0, 0.6], [0, 15.9, 0], [0.6, 0, 12.5]], "electronic_permittivity_tensor": [[3.79, 0, -0.03], [0, 3.78, 0], [-0.03, 0, 3.8]], "born_charges_e": [{"site": "Sr", "mean": 2.54, "tensor": [[2.53, 0, -0.02], [0, 2.53, 0], [-0.1, 0, 2.56]]}, {"site": "Ni", "mean": 2.46, "tensor": [[2.46, 0, -0.15], [0, 2.42, 0], [0.12, 0, 2.51]]}, {"site": "Te", "mean": 5.05, "tensor": [[5.09, 0, 0.24], [0, 5.03, 0], [-0.26, 0, 5.02]]}, {"site": "O1", "mean": -2.1, "tensor": [[-2.39, 0, -0.62], [0, -1.64, 0], [-0.53, 0, -2.26]]}, {"site": "O2", "mean": -2.1, "tensor": [[-1.96, 0.38, 0.3], [0.44, -2.31, -0.46], [0.35, -0.46, -2.03]]}], "infrared_active_frequencies_cm-1": [141, 149, 168, 220, 230, 239, 253, 281, 317, 354, 365, 382, 648, 656, 663], "permittivity_that_each_adds": [2.12, 1.42, 0.73, 0.98, 1.07, 1.02, 0.07, 0.02, 0.01, 0.56, 0.64, 0.73, 0.3, 0.28, 0.26], "other_optical_frequencies_cm-1": [67, 71, 141, 143, 148, 196, 398, 407, 431, 581, 584, 744], "highest_polar_longitudinal_frequency_cm-1": 755}, "measured": ["The measured highest Raman-active phonon that isn't an LO mode is 762 cm⁻¹, at room temperature, by Raman spectroscopy, on a powder (Bijelić et al., Molecules, 2020).", "A measured frequency includes anharmonicity, which a harmonic one leaves out, and a mode that the measurement doesn't see can lie higher.", "Measured: highest zone-centre phonon 762 cm⁻¹ (powder, Raman)."], "ground_state": {"method": "r²SCAN+U", "program": "dft", "energy_above_hull_meV_per_atom": 0, "magnetic_order": "antiferromagnetic"}, "notes_on_the_results": {"notes": ["Of the 10.2 that the ions add to the mean permittivity, 2.12 comes from the vibration at 141 cm⁻¹ (kinetic energy 60% Sr, 20% O and 16% Te), 1.42 from that at 149 cm⁻¹ (62% Sr, 16% Te and 14% O) and 1.07 from that at 230 cm⁻¹ (69% Ni and 24% O). The polar vibrations' mean frequency, weighted by what each adds and taken over inverse squares, is 193 cm⁻¹.", "The lowest optical vibration's kinetic energy is 100% O, and the highest one's 100% O.", "The structure's symmetry forbids piezoelectricity.", "For comparison, the crystal was relaxed again and calculated wholly in PBEsol, with a U of 6.2 eV on Ni. Its volume there is 0.5% smaller. That gives a mean electronic permittivity of 4.39 and a static one of 15.4, with the lowest vibration at 72 cm⁻¹. That relaxation, and any run in PBEsol with phonons or Berry phases, count in this record's times, but not in its values."]}, "run_times": {"this_property": ["r²SCAN+U finite-difference Γ-point phonons with their ground state (20 atoms, 64 k-points, spin-polarised): 36 min on 16 vCPUs (AMD EPYC).", "r²SCAN+U single point with Berry-phase polarisation, 31 runs (20 atoms, 144 k-points, spin-polarised): 2.0 to 4.1 min each on 16 vCPUs (AMD EPYC), summing to 84 min.", "HSE06 single point (20 atoms, 24 k-points, spin-polarised): 35 s on 16 vCPUs (AMD EPYC).", "HSE06 DFPT permittivity and Born charges with their ground state (20 atoms, 24 k-points, spin-polarised): 14 min on 32 vCPUs (AMD EPYC).", "PBEsol+U single point (20 atoms, 36 k-points, spin-polarised): 12 s on 4 vCPUs (AMD EPYC).", "PBEsol+U single point (20 atoms, 150 k-points, spin-polarised): 28 s on 16 vCPUs (AMD EPYC).", "PBEsol+U relaxation (20 atoms, 36 k-points, spin-polarised, 6 steps): 10 s on 16 vCPUs (AMD EPYC).", "PBEsol+U single point with band energies, 2 runs (20 atoms, 150 k-points, spin-polarised): 24 s (bands at 29 k-points) and 32 s (bands at 142 k-points) on 16 vCPUs (AMD EPYC).", "PBEsol+U DFPT Γ-point phonons, permittivity and Born charges with their ground state (20 atoms, 64 k-points, 64-point k-mesh for the field's response in a reduced basis, spin-polarised): 36 min on 16 vCPUs (AMD EPYC).", "Together these used 49 vCPU-hours."]}}